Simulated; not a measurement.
{"formula": "MgTi4Zn5", "space_group": "P4/mmm", "property": "orbital make-up of the electronic states", "method": {"name": "r²SCAN, with Löwdin's projections of the states", "program": "our DFT code", "known_error": "In our tests on 61 crystals, our DFT code and VASP agreed within 0.05 eV on a centre and 1 point on a share nine times in ten, but another choice of orbitals often changes a share by 10 to 60% of itself, and typically moves a centre by 0.1 eV, or by 0.3 for an early metal's d and 0.7 for a metal's p."}, "notes": ["Our DFT code projects the states on free atoms' orbitals, made orthogonal by Löwdin's method, and our own script averages over energy, so counts and shares are approximate.", "A shell's centre is the mean energy of the middle 80% of its filled states, over all its element's atoms, and its marks are the means around their 10% and 90% points. Its count includes its share of the bonds, so a formally empty shell has one too.", "In our tests against measurement (in arXiv:1505.05245 and arXiv:2007.11150), r²SCAN put the d states of Zn and Cd 1.6 to 3.2 eV too high.", "Energies are from the Fermi level, and states are counted down to −17 eV. A shell may have gaps between its marks, so its centre is a mean and needn't be a level. Weight in a distant band can pull a mark far out, and the centre too.", "Densities of states are of both spins, and are converged to about 5%, except beside narrow peaks and in dips. Those at the Fermi level are averaged over about 0.1 eV, so beside a steep edge they take in its tail.", "The rest of the states lies in shells that aren't named, such as most elements' outer s, or in no orbital, as between the atoms. Most metals' empty p shells aren't projected on, so their neighbours' counts and shares take in part of that weight.", "The remaining notes are on the crystal's structure and ground state.", "r²SCAN can give a metal moments that are too large, or that the real one lacks, and can choose the wrong order."], "caution": "The crystal's structure or ground state is in some doubt; see the notes after the results.", "structure": {"cell": {"a": 2.861, "c": 19.112}, "sites": [["Mg", "1a", 0, 0, 0], ["Ti", "2g", 0, 0, 0.2015], ["Ti", "2g", 0, 0, 0.4008], ["Zn", "1d", 0.5, 0.5, 0.5], ["Zn", "2h", 0.5, 0.5, 0.1032], ["Zn", "2h", 0.5, 0.5, 0.3011]], "relaxed_in": "r²SCAN", "starting_structure": "a calculated one from the Alexandria database"}, "values": {"filled_shells": {"Ti 3d": {"electrons_per_atom": 3.2, "centre_eV": -1.48, "lower_mark_eV": -4.2, "upper_mark_eV": -0.4}, "Zn 3d": {"electrons_per_atom": 9.9, "centre_eV": -7.34, "lower_mark_eV": -7.7, "upper_mark_eV": -7.0}}, "states_at_the_fermi_level_per_eV_per_atom": 0.38, "mean_states_per_eV_per_atom_in_ranges_from_the_fermi_level": {"−1.5 to 0 eV": 0.7, "−0.3 to 0 eV": 0.45, "0 to 0.3 eV": 0.38, "0 to 1.5 eV": 0.65}, "shares_at_the_fermi_level_percent": {"Ti 3d": 75, "Zn 3d": 1, "the rest": 24}, "states_at_the_fermi_level_per_eV_per_atom_of_its_element": {"Ti 3d": 0.72, "Zn 3d": 0.01}}, "ground_state": {"method": "r²SCAN", "program": "our DFT code", "energy_above_hull_meV_per_atom": 22, "magnetic_order": "antiferromagnetic", "kind_of_order_is_decided_in_this_method": false}, "notes_on_the_results": {"notes": ["Within 1.5 eV of the Fermi level the density of states, per eV and atom and averaged over about 0.1 eV, is highest (1.08) at the upper end of that range. Within 1.5 eV of the Fermi level it is lowest (0.37) at +0.10 eV.", "The remaining notes are on the crystal's structure and ground state.", "The crystal's relaxation moved far from the starting structure.", "The magnetic order is undecided, since the lowest states are too close to rank with confidence."]}, "run_times": {"this_property": ["Our DFT code, r²SCAN single point with density of states (10 atoms, 432 k-points, 2,116-point k-mesh for the density of states, spin-polarised): 83 s on 16 vCPUs (AMD EPYC)."]}}